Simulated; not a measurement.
{"formula": "C16H15FN2Pd", "space_group": "C2/c", "property": "orbital make-up of the electronic states", "method": {"name": "r²SCAN+rVV10, with Löwdin's projections of the states", "program": "our DFT code", "known_error": "In our tests on 61 crystals, our DFT code and VASP agreed within 0.05 eV on a centre and 1 point on a share nine times in ten, but another choice of orbitals often changes a share by 10 to 60% of itself, and typically moves a centre by 0.1 eV, or by 0.3 for an early metal's d and 0.7 for a metal's p."}, "notes": ["Our DFT code projects the states on free atoms' orbitals, made orthogonal by Löwdin's method, and our own script averages over energy, so counts and shares are approximate.", "A shell's centre is the mean energy of the middle 80% of its filled states, over all its element's atoms, and its marks are the means around their 10% and 90% points. Its count includes its share of the bonds, so a formally empty shell has one too.", "Energies are from the valence-band top, and states are counted down to −12 eV. A shell may have gaps between its marks, so its centre is a mean and needn't be a level. Weight in a distant band can pull a mark far out, and the centre too.", "The shares of the highest filled and the lowest empty state are means over any states that are degenerate with them. Those within 0.3 eV can differ, since a flatter band nearby can outweigh that state.", "The rest of the states lies in shells that aren't named, such as most elements' outer s, or in no orbital, as between the atoms. Most metals' empty p shells aren't projected on, so their neighbours' counts and shares take in part of that weight.", "The remaining notes are on the crystal's structure and ground state.", "In a crystal of molecules, the gap in r²SCAN+rVV10 was typically 35 to 45% narrower than by G₀W₀ in our tests."], "caution": "Some of these results are doubtful; see the notes after them.", "structure": {"cell": {"a": 17.02, "b": 9.924, "c": 9.208, "beta": 117.32}, "sites": [["N", "8f", 0.1337, 0.0831, 0.3314], ["H", "4e", 0, 0.4896, 0.25], ["H", "8f", -0.0033, 0.3817, 0.5136], ["H", "8f", 0.004, 0.136, 0.5193], ["H", "8f", 0.1223, 0.2541, 0.1967], ["H", "8f", 0.1133, 0.3871, 0.4992], ["H", "8f", 0.1568, 0.085, 0.977], ["H", "8f", 0.1792, 0.4272, 0.9077], ["H", "8f", 0.2153, 0.2253, 0.7103], ["Pd", "4e", 0, 0.0816, 0.25], ["C", "4e", 0, 0.5992, 0.25], ["C", "4e", 0, 0.8836, 0.25], ["C", "8f", -0.0008, 0.3292, 0.6192], ["C", "8f", 0.0016, 0.1888, 0.6212], ["C", "8f", 0.1689, 0.182, 0.2798], ["C", "8f", 0.1882, 0.007, 0.9399], ["C", "8f", 0.1843, 0.3983, 0.5513], ["C", "8f", 0.2209, 0.4998, -0.0018], ["C", "8f", 0.2408, 0.3071, 0.6661], ["F", "4e", 0, 0.2895, 0.25]], "relaxed_in": "r²SCAN+rVV10", "starting_structure": "a measured one from the Crystallography Open Database"}, "values": {"filled_shells": {"N 2p": {"electrons_per_atom": 3.5, "centre_eV": -5.73, "lower_mark_eV": -10.9, "upper_mark_eV": -2.6}, "H 1s": {"electrons_per_atom": 0.7, "centre_eV": -6.38, "lower_mark_eV": -10.5, "upper_mark_eV": -3.5}, "Pd 4d": {"electrons_per_atom": 8.7, "centre_eV": -1.49, "lower_mark_eV": -4.8, "upper_mark_eV": -0.2}, "C 2p": {"electrons_per_atom": 2.9, "centre_eV": -5.2, "lower_mark_eV": -10.0, "upper_mark_eV": -1.5}, "F 2p": {"electrons_per_atom": 5.7, "centre_eV": -2.34, "lower_mark_eV": -4.1, "upper_mark_eV": -0.9}}, "shares_within_0.3_eV_of_the_valence_band_top_percent": {"Pd 4d": 62, "C 2p": 16, "N 2p": 5, "H 1s": 2, "F 2p": 1, "the rest": 15}, "shares_within_0.3_eV_of_the_conduction_band_bottom_percent": {"C 2p": 68, "N 2p": 24, "Pd 4d": 2, "the rest": 5}, "shares_of_the_highest_filled_state_percent": {"Pd 4d": 57, "C 2p": 18, "N 2p": 5, "H 1s": 2, "F 2p": 1, "the rest": 17}, "shares_of_the_lowest_empty_state_percent": {"C 2p": 66, "N 2p": 27, "Pd 4d": 1, "H 1s": 1, "the rest": 5}}, "ground_state": {"method": "r²SCAN+rVV10", "program": "our DFT code", "energy_above_hull_meV_per_atom": 224, "magnetic_order": "none"}, "notes_on_the_results": {"notes": ["What a shell has below the lowest energy that is counted, as in the 2s bands of N, O and F, is left out, so its count can be short. That limit may run through a band here, so the marks and centres of N 2p, H 1s and C 2p may depend on it.", "The remaining notes are on the crystal's structure and ground state.", "Its volume ends 6% smaller than in the measured structure from which it began. The calculation leaves out thermal and zero-point expansion."]}, "run_times": {"this_property": ["Our DFT code, r²SCAN+rVV10 single point with density of states (70 atoms, 3×3×3 k-mesh, 7×7×7 k-mesh for the density of states): 84 s on 16 vCPUs (AMD EPYC)."]}}